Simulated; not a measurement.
{"formula": "Cu", "space_group": "Fm-3m", "property": "relaxed structure and ground state", "method": {"name": "LAK", "program": "VASP 6.6.1", "in_general": "The crystal is relaxed with density functional theory in VASP, a plane-wave PAW code, using LAK, a meta-GGA functional, with spin. DFT starts from a learned potential's guess (PET-MAD or PET-OMat) where that lies near the starting structure, and from the starting structure too where the guess goes far. A few collinear magnetic orders are tried wherever a moment survives, and the relaxation keeps the starting symmetry unless such an order lowers it. All this is at 0 K, for perfectly ordered crystals, without zero-point energy, spin–orbit coupling, a Hubbard U or long-range dispersion forces. VASP gives the energies, forces and stresses, and our own optimiser moves the atoms and the cell, with the stress corrected for the finite cutoff."}, "values": {"volume_Å3_per_atom": 12.22, "density_g_per_cm3": 8.64, "formation_energy_eV_per_atom": 0.0, "band_gap_eV": 0.0, "magnetic_order": "none"}, "structure": {"cell": {"a": 3.656}, "sites": [["Cu", "4a", 0, 0, 0]], "relaxed_in": "LAK", "starting_structure": "a measured one from the Crystallography Open Database", "before_relaxation": {"space_group": "Fm-3m", "cell": {"a": 3.613}, "sites": [["Cu", "4a", 0, 0, 0]]}}, "measured": ["Measured at 293 K: a = 3.613 Å (Suh et al., Journal of Materials Science, 1988; COD 9013014). The relaxed volume is 3.6% larger."], "notes_on_the_results": {"notes": ["Relaxed Cu: space group Fm-3m, 1 atom in the primitive cell, 12.22 Å³ per atom, 8.64 g/cm³", "Neighbours: Cu has 12 Cu at 2.59 Å [cuboctahedron].", "Formation energy: 0.000 eV per atom, from fcc Cu (space group Fm-3m).", "Magnetism: no moments. No lower state came from starting with parallel spins.", "Band gap (LAK): none, so it is a metal. The density of states at the Fermi level, averaged over about 0.1 eV, is 0.29 per eV per atom."]}, "run_times": {"this_calculation": ["VASP, LAK single point, 3 runs (1 atom, light settings): from 19 s (7×7×7 k-mesh, spin-polarised) to 35 s (15×15×15 k-mesh, spin-polarised) on 4 vCPUs (AMD EPYC), summing to 74 s.", "The learned potential PET-OMat, finite-difference Hessian to precondition DFT's relaxation, 2 runs (1 atom): 9 to 13 s each on 4 vCPUs (AMD EPYC).", "VASP, LAK relaxation, 2 runs (1 atom, 3 steps): 61 s (16×16×16 k-mesh) and 90 s (21×21×21 k-mesh) on 4 vCPUs (AMD EPYC).", "VASP, LAK single point with band energies (1 atom, 15×15×15 k-mesh, bands at 256 k-points): 40 s on 4 vCPUs (AMD EPYC).", "Together these used 19 vCPU-minutes."]}}